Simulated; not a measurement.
{"formula": "FeGa2Al6", "space_group": "P-62m", "property": "phonon-limited electrical resistivity", "method": {"name": "An attempt at harmonic phonons and their coupling to each spin's electrons by linear response in PBEsol, without spin–orbit coupling, and then at the Boltzmann equation with the spins held as they came out, whose result our own script scales to the converged plasma energies", "program": "dft"}, "notes": ["Magnons and disorder of the spins are left out. They add to the resistivity and mix the two spins' currents, the more so the nearer the ordering temperature is, which isn't calculated here.", "These numbers are for spins that are held in order, which can itself make directions differ. If the real crystal orders only below 300 K, or not at all, then at 300 K its current isn't polarised, and any disordered moments may scatter more than the phonons do.", "It's in PBEsol since we don't run r²SCAN's linear response on magnets.", "The remaining notes are on the crystal's structure and ground state.", "r²SCAN puts the magnetic metals Cr, Fe and Co too low in energy beside many of their compounds, so one that has been made can seem unstable, most of all where that element is among its competing phases.", "r²SCAN can give a metal moments that are too large, or that the real one lacks, and can choose the wrong order."], "caution": "Some of these results are doubtful; see the notes after them.", "structure": {"cell": {"a": 6.999, "c": 3.274}, "sites": [["Fe", "1a", 0, 0, 0], ["Ga", "2d", "1/3", "2/3", 0.5], ["Al", "3f", 0.362, 0, 0], ["Al", "3g", 0.7439, 0, 0.5]], "relaxed_in": "r²SCAN", "starting_structure": "a calculated one from the Alexandria database"}, "values": {"resistivity_300K_microohm_cm": null}, "ground_state": {"method": "r²SCAN", "program": "dft", "energy_above_hull_meV_per_atom": 57, "magnetic_order": "antiferromagnetic"}, "notes_on_the_results": {"notes": ["No value is given. PBEsol loses or turns 48% of its moments, so the response would be of another state than the ground state's. Either state may be the real one.", "The run's numbers follow all the same. They may be far off.", "The DFT code relaxed the crystal again in PBEsol, starting from the ground state's magnetic order, where its volume is 0.1% smaller. The moments within its atoms' spheres are 49% below the ground state's. Linear response gave its harmonic phonons and their coupling to each spin's electrons, on a mesh that stands for a supercell 12 Å wide.", "With the spins held as they came out, the Boltzmann equation gives a perfect crystal 21.5 μΩ cm from phonons at 300 K, as the inverse of its mean conductivity. Its principal values are 11.2, 38.0 and 42.9. The mean free path, weighted by the current, is 8.20 nm.", "Carriers, in PBEsol: those of each spin have a plasma energy of 3.68 eV and 0.13 states per eV per atom, with λ = 0.51 and λ_tr = 0.57. λ_tr counts each collision by how much it turns the current.", "The two spins conduct alike along every direction, so the current isn't polarised.", "By Drude's formula, the resistivity is scaled from the plasma energies on the Fermi surface's mesh to the converged ones. On half as many points along each axis of that mesh, it differs by up to 6%. For any spin that carries much of the current, the full mesh's density of states is within 3% of the converged one. The phonons' own mesh wasn't refined. At q = (0, 0, 0.5), q = (0, 0.5, 0), q = (0, 0.5, 0.5), q = (0.25, 0, 0), q = (0.25, 0, 0.5) and q = (0.25, −0.5, 0) in the reciprocal axes of the cell that is given, where a distortion would double the magnetic cell, the phonons are merely interpolated, so an instability there could be missed."], "on_the_method": {"known_error": "It leaves out magnons and disorder of the spins, and in our tests it gave 0.24 to 0.79 times the measured resistivities of seven magnets that are ordered at 300 K, and Fe's current a polarisation of 21%, against 77% measured in a film (arXiv:2412.20531). Those runs had passed the checks that this one failed."}}, "run_times": {"this_property": ["PBEsol single point (18 atoms, 36 k-points, spin-polarised): 10 s on 4 vCPUs (Intel Xeon).", "PBEsol single point (18 atoms, 330 k-points, spin-polarised): 18 s on 16 vCPUs (Intel Xeon).", "PBEsol relaxation (18 atoms, 144 k-points, spin-polarised, 5 steps): 15 s on 16 vCPUs (Intel Xeon).", "PBEsol DFPT electron–phonon coupling with its ground state and Boltzmann resistivity (18 atoms, 162 k-points, 6-point q-mesh, 3,072-point fine k- and q-mesh, spin-polarised): 56 min on 60 vCPUs (Intel Xeon).", "Together these used 57 vCPU-hours."]}}